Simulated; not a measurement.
{"formula": "HfTe3O8", "space_group": "Ia-3", "property": "core-level shift in X-ray photoemission", "of": {"line": "Te 3d", "reference": "NiTe₂, in space group 164"}, "method": {"name": "r²SCAN without spin–orbit coupling, with a core electron taken out of one atom in a supercell of 48 atoms, and the valence electrons relaxed (ΔSCF). Our own script subtracts the reference crystal's result", "program": "VASP 6.6.1, with our DFT code and pydefect 0.10.1 for a charged supercell's images", "known_error": "In our tests on 16 lines of oxides with a gap, 11 shifts were 0.4 to 1.5 eV above the measured ones, by 1.1 on average, and the others, which were Ti's and those of the narrow-gap Bi₂O₂Se, were up to 0.8 below them."}, "notes": ["The hole leaves the supercell charged. The screening part includes a correction of +0.54 eV for its periodic images, with the electrons' permittivity of 4.3 that our DFT code gives in r²SCAN.", "Counted from the valence band's top, as the known error's measurements of such crystals are too, a shift tells as much of that top as of the atom's charge. Counted from the Fermi level, as most spectra are, the line would lie higher by up to that top's real distance from the conduction band. The top is r²SCAN's, whose error differs between kinds of state, so a small shift between two crystals with unlike tops may be the functional's.", "A positive shift is a higher binding energy than the reference's. The initial-state part is from the level's depth in the ground state, and the screening part is positive where the hole is screened less well than in the reference. Satellites, vibrations and surfaces are left out.", "The level's depth is from the crystal's own cell, and the screening part from two runs of the supercell with the same settings, with the hole and without. There the hole's atom is a species of its own, and the others may have softer PAW files.", "The reference was calculated at its measured structure.", "The remaining notes are on the crystal's structure and ground state.", "The gap in r²SCAN is typically 20 to 30% too narrow, by our tests.", "With spin–orbit coupling a gap in r²SCAN is usually too narrow, so it needn't be nearer the real one than the gap without."], "caution": "The crystal's structure or ground state is in some doubt; see the notes after the results.", "values": {"binding_energy_from_the_valence_band_top_eV": 574.57, "binding_energy_shift_eV": 1.95, "initial_state_part_eV": -0.17, "screening_part_eV": 2.12, "counted_from": "the valence band's top", "reference_counted_from": "the Fermi level"}, "structure": {"cell": {"a": 11.356}, "sites": [["Hf", "8a", 0, 0, 0], ["Te", "24d", 0.203, 0, 0.25], ["O", "16c", 0.1671, 0.1671, 0.1671], ["O", "48e", 0.0635, 0.139, 0.5989]], "relaxed_in": "r²SCAN", "starting_structure": "a measured one from the Crystallography Open Database"}, "ground_state": {"method": "r²SCAN", "program": "our DFT code", "energy_above_hull_meV_per_atom": 0, "magnetic_order": "none"}, "notes_on_the_results": {"notes": ["The remaining notes are on the crystal's structure and ground state.", "The ground state's band edges weren't searched for again with spin–orbit coupling, so its gap with that may be too wide."]}, "run_times": {"this_property": ["Our DFT code, r²SCAN DFPT permittivity and Born charges with their ground state (48 atoms, 3×3×3 k-mesh, further k-points of its own for the field's response): 27 s on 16 vCPUs (AMD EPYC).", "pydefect, image-charge correction: 2 s on 4 vCPUs (AMD EPYC).", "Its runs, timed or not, include those on its reference."]}}